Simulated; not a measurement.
{"formula": "CrGa2Al8", "space_group": "C2/m", "property": "orbital make-up of the electronic states", "method": {"name": "r²SCAN, with Löwdin's projections of the states", "program": "our DFT code", "known_error": "In our tests on 61 crystals, our DFT code and VASP agreed within 0.05 eV on a centre and 1 point on a share nine times in ten, but another choice of orbitals often changes a share by 10 to 60% of itself, and typically moves a centre by 0.1 eV, or by 0.3 for an early metal's d and 0.7 for a metal's p."}, "notes": ["Our DFT code projects the states on free atoms' orbitals, made orthogonal by Löwdin's method, and our own script averages over energy, so counts and shares are approximate.", "A shell's centre is the mean energy of the middle 80% of its filled states, over all its element's atoms, and its marks are the means around their 10% and 90% points. Its count includes its share of the bonds, so a formally empty shell has one too.", "Energies are from the Fermi level, and states are counted down to −17 eV. A shell may have gaps between its marks, so its centre is a mean and needn't be a level. Weight in a distant band can pull a mark far out, and the centre too.", "Densities of states are of both spins, and are converged to about 5%, except beside narrow peaks and in dips. Those at the Fermi level are averaged over about 0.1 eV, so beside a steep edge they take in its tail.", "The rest of the states lies in shells that aren't named, such as most elements' outer s, or in no orbital, as between the atoms. Most metals' empty p shells aren't projected on, so their neighbours' counts and shares take in part of that weight.", "The remaining notes are on the crystal's structure and ground state.", "r²SCAN puts the magnetic metals Cr, Fe and Co too low in energy beside many of their compounds, so one that has been made can seem unstable, most of all where that element is among its competing phases.", "r²SCAN can give a metal moments that are too large, or that the real one lacks, and can choose the wrong order."], "values": {"filled_shells": {"Cr 3d": {"electrons_per_atom": 5.3, "centre_eV": -2.09, "lower_mark_eV": -4.3, "upper_mark_eV": -0.6}, "Ga 4s": {"electrons_per_atom": 1.1, "centre_eV": -5.75, "lower_mark_eV": -10.7, "upper_mark_eV": -1.0}, "Ga 4p": {"electrons_per_atom": 2.1, "centre_eV": -4.48, "lower_mark_eV": -9.3, "upper_mark_eV": -0.8}, "Al 3p": {"electrons_per_atom": 2.1, "centre_eV": -4.44, "lower_mark_eV": -9.1, "upper_mark_eV": -0.9}}, "states_at_the_fermi_level_per_eV_per_atom": 0.34, "mean_states_per_eV_per_atom_in_ranges_from_the_fermi_level": {"−1.5 to 0 eV": 0.41, "−0.3 to 0 eV": 0.35, "0 to 0.3 eV": 0.34, "0 to 1.5 eV": 0.41}, "shares_at_the_fermi_level_percent": {"Al 3p": 42, "Cr 3d": 19, "Ga 4p": 13, "Ga 4s": 5, "the rest": 21}, "states_at_the_fermi_level_per_eV_per_atom_of_its_element": {"Cr 3d": 0.69, "Ga 4s": 0.099, "Ga 4p": 0.24, "Al 3p": 0.2}}, "structure": {"cell": {"a": 14.168, "b": 3.958, "c": 6.337, "beta": 103.39}, "sites": [["Cr", "2a", 0, 0, 0], ["Ga", "4i", 0.2816, 0, 0.3793], ["Al", "4i", 0.0897, 0, 0.432], ["Al", "4i", 0.1783, 0, 0.9001], ["Al", "4i", 0.3662, 0, 0.8357], ["Al", "4i", 0.4583, 0, 0.2742]], "relaxed_in": "r²SCAN", "starting_structure": "a calculated one from the Alexandria database"}, "ground_state": {"method": "r²SCAN", "program": "our DFT code", "energy_above_hull_meV_per_atom": 60, "magnetic_order": "antiferromagnetic"}, "notes_on_the_results": {"notes": ["Within 1.5 eV of the Fermi level the density of states, per eV and atom and averaged over about 0.1 eV, is highest (0.53) at the lower end of that range. Within 1.5 eV of the Fermi level it is lowest (0.34) at +0.05 eV."]}, "run_times": {"this_property": ["Our DFT code, r²SCAN single point with density of states (22 atoms, 162 k-points, 935-point k-mesh for the density of states, spin-polarised): 59 s on 16 vCPUs (AMD EPYC)."]}}